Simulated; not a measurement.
{"formula": "CaZrSi2O7", "space_group": "C2", "property": "point defect", "of": {"defect": "Al on Si's site"}, "method": {"name": "r²SCAN supercell at one k-point, searched from several starting structures in PBEsol, corrected for its size, and set against HSE06's band edges", "program": "VASP 6.6.1, with our DFT code for the band edges and the permittivity, and pydefect 0.10.1 for the correction", "known_error": "Twenty-four acceptors' levels were 0.26 eV from measured ones on average, and mostly too deep; formation energies were 0.5 eV off for Schottky and Frenkel pairs, nearly all in halides, and a like calculation of neutral oxygen vacancies was 0.8 eV off."}, "notes": ["Charges from +1 to −1 were calculated, in a supercell of 88 atoms whose images lie 10.5 Å apart. There, at one mean-value k-point, away from Γ, VASP relaxed nine defect structures with PBEsol, and then, with r²SCAN, the best at each charge that the defect held. A relaxation stops, often at its first step in the second functional, once it is predicted to gain under 4 meV more in the first or 8 meV in the second, and that gain is counted. One that runs out of steps may have up to 50 meV left. The size correction (after Kumagai and Oba) uses a static permittivity of 8.8 to 15.3 by axis.", "The remaining notes are on the crystal's structure and ground state.", "The gap in r²SCAN is typically 20 to 30% too narrow, by our tests."], "caution": "Some of these results are doubtful; see the notes after them.", "structure": {"cell": {"a": 6.855, "b": 8.675, "c": 4.69, "beta": 101.52}, "sites": [["Ca", "2a", 0, 0, 0], ["Zr", "2a", 0, 0.6084, 0], ["Si", "4c", 0.2132, 0.2858, 0.4186], ["O", "2b", 0, 0.2338, 0.5], ["O", "4c", 0.1247, 0.7929, 0.2802], ["O", "4c", 0.1909, 0.4469, 0.2366], ["O", "4c", 0.235, 0.6464, 0.7872]], "relaxed_in": "r²SCAN", "starting_structure": "a measured one from the Crystallography Open Database"}, "values": {"host_band_gap_eV": 6.59, "stable_charges": [0, -1], "transition_levels": [{"charges": "0/-1", "above_valence_band_eV": 1.24, "below_conduction_band_eV": 5.36}], "formation_energy_with_fermi_level_at_valence_band_top_eV": {"+1": 2.69, "0": 2.35, "-1": 3.59}, "formation_energy_with_fermi_level_in_mid_gap_eV": 0.29, "growth_for_these_energies": {"favours_the_defect": "most", "chemical_potentials_from_elements_at_0_K_eV": {"Al": -6.9, "Si": -7.11}, "in_equilibrium_with": ["the phases into which the crystal would decompose, in its place", "O₂ gas at 1000 K and 1 bar", "solid CaSiO₃ from the Materials Project", "solid ZrSiO₄ from the Materials Project", "solid ZrO₂ from the Materials Project", "solid Ca₃Al₂Si₃O₁₂ from the Materials Project"]}, "unpaired_electrons": {"0": 1, "-1": 0}, "capture_of_a_carrier": {"charge_before": 0, "captures": "electron", "zero_phonon_line_eV": 5.36, "relaxation_energy_eV": 1.19, "mean_phonon_energy_meV": 65, "huang_rhys_factor": 18.3, "classical_barrier_to_nonradiative_capture_eV": 3.65, "emission_peak_if_radiative_eV": 4.17, "emission_width_at_300_K_eV": 0.71}}, "ground_state": {"method": "r²SCAN", "program": "our DFT code", "energy_above_hull_meV_per_atom": 9, "magnetic_order": "none"}, "notes_on_the_results": {"notes": ["Aligned by the mean electrostatic potential, HSE06's valence-band top lies 0.82 eV below r²SCAN's, and its conduction-band bottom 0.42 eV above r²SCAN's, whose gap is 5.36 eV with the supercell's settings. Unless it is said below, a deep level stays put while those edges move, so its depth changes by that edge's shift.", "No positive state was found to be stable in the gap (though the crossing (+1/0) lies only 0.34 eV inside the valence band).", "At a charge of −1, it has 4 O at 1.74 Å, where Si had 4 O at 1.61 to 1.65 Å. At a charge of 0, with one unpaired electron and 63% of the atoms' spin on one O, it has 4 O at 1.72 to 1.79 Å, where Si had 4 O at 1.61 to 1.65 Å.", "At a charge of +1 it or the atoms near it can rearrange, but the best such structure that was found misses being stable by 0.34 eV where it comes nearest: it has 4 O at 1.66 to 1.83 Å, where Si had 4 O at 1.61 to 1.65 Å, and lies 0.4 Å off the site, and one O atom has moved 0.8 Å off its site, and two O have formed a bond of 1.53 Å.", "These energies put the crystal 9 meV per atom above its competing phases of other formulas, which is within the functional's error, so it is taken as level with them, which narrows the chemical potentials' range or fixes them.", "At a charge of 0 the defect can capture an electron from the conduction-band bottom, which frees 5.36 eV. The atoms then move, by 2.2 amu^½ Å in mass-weighted distance, and give 1.19 eV to phonons, so the emission peaks at 4.17 eV. Of that relaxation, 0.40 eV is the correction for the cell's size, mostly for the ions' polarisation beyond it. The motion and its forces are only those within the cell. By the forces that set off that motion, the phonons' mean energy is 65 meV, and so the Huang–Rhys factor is 18. That makes the band 0.66 eV wide at half its height in the cold, and 0.71 eV at 300 K. The two states' parabolas cross 3.6 eV up, which is the classical barrier to capture without light. Any error in HSE06's gap passes into these energies. Stiff modes rule the phonons' mean energy, so the Huang–Rhys factor is a lower bound. The electron is taken from its band's edge, though by this method it first traps itself in this crystal, by 0.90 eV, which would lower the zero-phonon line by as much. In our tests in GaN, this method's emission peaks were 0.15 to 0.9 eV too low.", "O₂ is taken as no richer than at 1000 K and 1 bar, and all else is at 0 K. With the Fermi level less than 3.01 eV below the conduction-band bottom its energy is below zero, so it would form until it had pushed the Fermi level back.", "Only the nearest neighbours are listed, so longer bonds may be left out. HSE06 often makes so wide a gap too narrow, by a few tenths of an eV or, in the widest, by over 2 eV, so levels may lie further from one edge or both than is given, and one just inside the true gap may be missed. The edges' error also passes into the formation energies of charged states, and of those with a shallow or localised carrier."]}, "run_times": {"this_property": ["Our DFT code, r²SCAN single point (11 atoms, 75 k-points): 9 s on 4 vCPUs (AMD EPYC).", "Our DFT code, HSE06 single point with band energies (11 atoms, 36 k-points, bands at 3 k-points): 34 s on 16 vCPUs (AMD EPYC).", "Our DFT code, r²SCAN single point with band energies (11 atoms, 144 k-points, bands at 4 k-points): 11 s on 4 vCPUs (AMD EPYC).", "Our DFT code, r²SCAN DFPT Γ-point phonons, permittivity and Born charges with their ground state (11 atoms, 75 k-points, further k-points of its own for the field's response): 24 s on 16 vCPUs (AMD EPYC).", "pydefect, finite-size charge corrections, 10 runs: 2 to 3 s each on 4 vCPUs (AMD EPYC), summing to 21 s.", "Its runs, timed or not, include those on the perfect crystal, and any on an element, but not those behind its hull of competing phases."]}}